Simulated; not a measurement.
{"formula": "Cu2CdGeTeSe3", "space_group": "Cm", "property": "point defect", "of": {"defect": "Cd vacancy"}, "method": {"name": "HSE06 supercell at one k-point, with the atoms held where r²SCAN+rVV10 left them after a search in PBEsol, and corrected for its size", "program": "VASP 6.6.1, with our DFT code for the band gap and the permittivities, our DFT code for the step to the valence-band top, and pydefect 0.10.1 for the correction", "known_error": "This sort of defect wasn't checked systematically, but donors' levels deeper than 0.1 eV were 0.3 eV from measured ones on average, and anion vacancies' 0.5 eV. Any check of this hybrid's levels against measurement, here or in the notes, used r²SCAN's step from the supercell's highest filled level to the valence-band top. None was repeated with the hybrid's own step, which is used here. That step is calculated in our DFT code, and is taken to be the same in VASP."}, "notes": ["At a charge of 0 or above, the vacancy's holes can bond the anions around it in many ways. So further starting structures brought those anions together, or moved one towards the empty site. The most promising new structures, if any, were also relaxed in r²SCAN+rVV10, and count where it finds them clearly lower. A still lower one isn't ruled out.", "The remaining notes are on the crystal's structure and ground state.", "The ground state's two gaps alone don't show whether spin–orbit coupling has inverted the bands.", "r²SCAN+rVV10 puts Cu's and Ag's filled d levels too high, so such a compound's gap is typically 0.6 to 1.1 eV too narrow, and can close."], "caution": "Some of these results are doubtful; see the notes after them.", "values": {"host_band_gap_eV": 0.8, "stable_charges": [0, -1, -2], "further_charges_may_be_stable": true, "transition_levels": [{"charges": "0/-1", "above_valence_band_eV": null, "below_conduction_band_eV": null}, {"charges": "-1/-2", "above_valence_band_eV": null, "below_conduction_band_eV": null}]}, "structure": {"cell": {"a": 8.29, "b": 8.259, "c": 6.937, "beta": 125.91}, "sites": [["Cu", "4b", 0, 0.2365, 0], ["Cd", "2a", 0.4921, 0, 0.4749], ["Ge", "2a", 0.978, 0, 0.4824], ["Te", "2a", 0.3632, 0, 0.7678], ["Se", "2a", 0.8868, 0, 0.7536], ["Se", "4b", 0.3545, 0.2704, 0.2157]], "relaxed_in": "r²SCAN+rVV10", "starting_structure": "a calculated one from the Open Quantum Materials Database"}, "ground_state": {"method": "r²SCAN+rVV10", "program": "our DFT code", "energy_above_hull_meV_per_atom": 17, "magnetic_order": "none"}, "notes_on_the_results": {"notes": ["Charges from +2 to −2 were calculated, in a supercell of 48 atoms whose images lie 10.8 Å apart. There, at one mean-value k-point, away from Γ, VASP relaxed 15 defect structures with PBEsol, and then, with r²SCAN+rVV10, the best at each charge that the defect held. A relaxation stops, often at its first step in the second functional, once it is predicted to gain under 4 meV more in the first or 8 meV in the second, and that gain is counted. One that runs out of steps may have up to 50 meV left. The size correction (after Kumagai and Oba) uses a static permittivity of 12.7 to 13.5 by axis, from our DFT code's perturbation theory with r²SCAN. That functional gives this crystal a direct gap of only 0.16 eV, so the permittivity is a rough one, from a coarse k-mesh that avoids the points of high symmetry.", "VASP then ran HSE06 on two of the defect's structures and on the perfect cell, with the atoms held. Those are the states that were stable in r²SCAN or might become so, and the hybrid hasn't tested any other charge. The valence-band top is the perfect cell's highest level, moved by HSE06's own step from its k-point to the true top, and the gap of 0.8 eV is HSE06's by our DFT code. These values leave out spin–orbit coupling, which narrows the ground state's gap by 0.07 eV. The step from the perfect cell's highest filled level to the valence-band top is 0.14 eV, by two HSE06 runs in our DFT code on r²SCAN+rVV10's structures: the perfect supercell at its one k-point, and the crystal's own cell on a k-mesh. Having only one k-point shifts that level, usually downwards through the exact exchange, and counting the step from it cancels that error.", "A carrier is widely spread in the hybrid. In so small a cell its exchange with itself and the size correction then make its level too deep, so that isn't settled. In our tests such acceptors came out 0.15 to 0.35 eV deeper than measured.", "As the Fermi level rises through the gap, the defect's charge goes from 0 to −1, then −2. (0/−1) isn't settled: at a charge of 0, a further hole may well be held like the one before it, but this method can't show by how much. (−1/−2) isn't settled, and came out 0.38 eV above the valence-band top and 0.41 eV below the conduction-band bottom. It isn't known whether the defect can turn positive.", "Counting from the valence-band top, the study from r²SCAN+rVV10's energies, in the same gap, has (0/−1) shallow, about 0.041 eV from the valence-band top by a hydrogen-like model; (−1/−2) shallow, about 0.16 eV from the valence-band top by a hydrogen-like model.", "At a charge of −2, its 3 nearest Se (at first 2.66 Å away) move about 0.2 Å inwards, and its nearest Te (at first 2.80 Å away) moves about 0.4 Å inwards. At a charge of −1, with one unpaired electron, its 3 nearest Se (at first 2.66 Å away) move about 0.2 Å inwards, and its nearest Te (at first 2.80 Å away) moves about 0.4 Å inwards.", "At a charge of −1 a carrier has a wide orbital, which in so small a cell gains up to 0.11 eV too much by exchange with itself, so it may be bound that much less.", "Separate calculations, on this crystal or similar ones, suggest that, at a charge of 0, −1 or −2, the vacancy may have a lower structure than this search found, in which an atom of another element has left its own site for the empty one. So a level may be off by some tenths of an eV. The values and notes are for the structures that were found, which may persist behind a barrier that wasn't calculated."]}, "run_times": {"this_property": ["Our DFT code, r²SCAN single point, 2 runs (8 atoms): 12 s (60 k-points) and 26 s (200 k-points) on 4 vCPUs (AMD EPYC).", "Our DFT code, r²SCAN single point with band energies (8 atoms, 128 k-points, bands at 172 k-points): 19 s on 16 vCPUs (AMD EPYC).", "Our DFT code, r²SCAN single point with band energies (8 atoms, 128 k-points, bands at 15 k-points): 20 s on 4 vCPUs (AMD EPYC).", "Our DFT code, HSE06 single point with band energies, 2 runs (8 atoms, 75 k-points): 2.6 min (bands at 5 k-points) and 2.8 min (bands at 3 k-points) on 16 vCPUs (AMD EPYC).", "Our DFT code, HSE06 single point (8 atoms, 75 k-points): 73 s on 16 vCPUs (AMD EPYC).", "Our DFT code, r²SCAN single point with band energies (8 atoms, 100 k-points, bands at 4 k-points): 16 s on 4 vCPUs (AMD EPYC).", "Our DFT code, r²SCAN DFPT permittivity and Born charges with their ground state (8 atoms, 45 k-points): 3.2 min on 16 vCPUs (AMD EPYC).", "Our DFT code, r²SCAN DFPT Γ-point phonons with their ground state (8 atoms, 45 k-points): 16 min on 16 vCPUs (AMD EPYC).", "pydefect, finite-size charge corrections, 9 runs: 2 to 3 s each on 4 vCPUs (AMD EPYC), summing to 20 s.", "Our DFT code, HSE06 single point of the perfect supercell for the step to the valence-band top (48 atoms, 1 k-point): 2.0 min on 16 vCPUs (Intel Xeon).", "Our DFT code, HSE06 single point with band edges for the step to the valence-band top (8 atoms, 125 k-points): 2.9 min on 16 vCPUs (Intel Xeon).", "Its runs, timed or not, include those on the perfect crystal, and the semilocal search for the defect's structures."]}}